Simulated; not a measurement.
{"formula": "MgV4O4(PO4)4", "space_group": "P-1", "property": "magnetic ground state among collinear orders", "method": {"name": "r²SCAN+U (U = 1 eV on V)", "program": "dft", "known_error": "On oxides and halides with a U in our tests, it told rightly whether a magnet has a net moment or is an antiferromagnet in 158 of 184, missed measured ordered moments by 0.3 μB on average, and gave an order to 10 of 11 that really have none. Its competing phases and elements may have used any of our builds. Put on one zero, their energies agreed within 0.13 meV per atom in nine of ten, but about one magnetic run in fifty ended in another state."}, "notes": ["The moments are spins alone, and a site's is that within a sphere whose radius is about 0.4 of its atom's shortest bond.", "A label such as V1 counts that element's sites, in the structure's order.", "A U can give moments to a compound with one d electron that really has none, as it does the metal SrVO₃, and VO₂, whose ions really pair."], "caution": "Some of these results are doubtful; see the notes after them.", "structure": {"cell": {"a": 5.182, "b": 7.191, "c": 10.008, "alpha": 70.08, "beta": 76.36, "gamma": 69.27}, "sites": [["Mg", "1a", 0, 0, 0], ["V", "1d", 0.5, 0, 0], ["V", "1g", 0, 0.5, 0.5], ["V", "2i", 0.4805, 0.2537, 0.2596], ["P", "2i", 0.1206, 0.9409, 0.3169], ["P", "2i", 0.1317, 0.4493, 0.8142], ["O", "2i", 0.1281, 0.7291, 0.4265], ["O", "2i", 0.1636, 0.2414, 0.9316], ["O", "2i", 0.1674, 0.4102, 0.1601], ["O", "2i", 0.1934, 0.416, 0.6657], ["O", "2i", 0.1826, 0.9214, 0.6719], ["O", "2i", 0.2144, 0.9133, 0.1648], ["O", "2i", 0.3148, 0.0282, 0.3516], ["O", "2i", 0.3377, 0.5449, 0.8351], ["O", "2i", 0.33, 0.348, 0.3982], ["O", "2i", 0.3999, 0.8692, 0.9076]], "relaxed_in": "r²SCAN+U (U = 1 eV on V)", "starting_structure": "a calculated one from the Alexandria database"}, "values": {"magnetic_order": "ferromagnetic", "kind_of_order_is_decided_in_this_method": false, "net_moment_μB_per_formula_unit": 2.0, "magnetisation_T": 0.072, "site_moments_μB": {"V1": 0.8, "V2": 0.76, "V3": 0.06, "O9": -0.04, "O10": -0.06}, "list_of_orders": [{"order": "parallel spins", "energy_meV_per_magnetic_atom": 0}, {"order": "spins opposed in none of the V1–V1 pairs at 5.18 Å, none of the V1–V2 pairs at 5.65 Å, all at 6.65 Å and all of the V1–V1 pairs at 7.19 Å", "energy_meV_per_magnetic_atom": 0.4}, {"order": "spins opposed in all of the V1–V1 pairs at 5.18 Å, all of the V1–V2 pairs at 5.65 Å, none at 6.65 Å and none of the V1–V1 pairs at 7.19 Å", "energy_meV_per_magnetic_atom": 0.5}]}, "ground_state": {"method": "r²SCAN+U", "program": "dft", "energy_above_hull_meV_per_atom": 64}, "notes_on_the_results": {"notes": ["By their coarse meshes of k-points, the list's energies can be several meV off.", "The lowest orders that were compared lie within 1 meV per magnetic atom of each other, so in this method the crystal would order only below about 10 K, if at all, unless other pairs of spins couple more strongly.", "The magnetic order is undecided, since the lowest states are too close to rank with confidence. One of them has opposed spins and no net moment, and the values are for another.", "This is the lowest state found from 14 collinear starts. The list's distances and energies, per magnetic atom, are from rougher runs with fewer k-points, on the structure relaxed from parallel spins. With the full k-points, and relaxed only where that promised a gain, the best other state lies 0.4 meV per magnetic atom higher. The gap depends on the order: in r²SCAN+U and on the same k-points, another state, with opposed spins and no net moment, has a gap that is 0.09 eV wider. The list leaves out further states, from +0.8 up. The atoms that count as magnetic here are half of the V.", "The electrons with a U may settle in several states, and this is the lowest that a search found in this cell."]}}